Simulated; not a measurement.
{"guest": "Pd", "face": "Ru(0001)", "about": "Pd in place of Ru, from the face inwards. That bears on whether it gathers at the face of a growing film of Ru, or is buried in it. The face was cut from the crystal with a = 2.71, c = 4.28 Å.", "method": "Plane-wave PAW DFT in VASP 6.6.1, with its usual datasets at 450 eV. rev-vdW-DF2 made the structures, from the proposals of the learned potential PET-MAD. RPBE, BEEF-vdW and r²SCAN+rVV10 are single points on those, with all lengths scaled to each one's own lattice. The face is an ideal one, in a small cell with no other defect, and energies are electronic unless they say otherwise. The slab is Ru54, 10.6 Å thick with its lowest 18 atoms held, in a cell of 0.57 nm² by 24.2 Å. Its k-mesh is 3×3 for structures and 4×4 shifted for energies, which are extrapolated from a Gaussian smearing of 0.2 eV, and have a dipole correction. The slab's runs have no spin, and each state was tested for a magnet from one start in rev-vdW-DF2. Against rev-vdW-DF2's, lengths are +0.9% in RPBE, +0.8% in BEEF-vdW, -0.3% in r²SCAN+rVV10. The guest is counted from solid Pd, and the atom that it replaces from solid Ru.", "search": "One Ru atom was replaced in each of 3 of its planes. At each site, PET-MAD relaxed 32 starts up to 1.5 Å off the site, and DFT the lowest one or two that stayed within 2.4 Å of it and left the other atoms on theirs. Any structure in which whole planes of the film had slid was set aside, even if lower, since these values are for the unfaulted film. The guest may be lower between the atoms, on top of the face, or where a neighbour has filled the site, none of which is sought here, and nor is any barrier.", "known_errors": ["Our check against measurements, mostly quoted ones, had only lone atoms in pure metals, with no halogen and only two on a lattice site. It added the interstitials' zero-point energies. For the deepest H's energy against the enthalpy of solution in the bulk, in 14 cases (H), rev-vdW-DF2 was off by a mean 0.11 eV (24% of their mean size), and by 21% in the changes between them, which met our mark. The first figure is 42% in RPBE, 52% in BEEF-vdW and 23% in r²SCAN+rVV10. For the face's state against the deepest, beside the enthalpy of segregation, in 15 cases (C, S, Si and H), rev-vdW-DF2 was off by a mean 0.29 eV (23% of their mean size), and by 56% in the changes between them, which missed our mark. The first figure is 25% in RPBE, 25% in BEEF-vdW and 30% in r²SCAN+rVV10. Those on a lattice site were off by 0.70 eV (50%) and 0.75 eV (79%), against measurements that we had marked beforehand as weak.", "In random samples, the differences between a case's states and tops moved by a mean 0.01 eV (1% of their mean size) and at most 0.10 eV, in 174 cases, with two more k-points each way in rev-vdW-DF2. Lone atoms' formation energies then moved by a mean 0.01 eV (1% of their mean size) and at most 0.14 eV, in 171 cases. The Bader charges' grid wasn't tested.", "Our DFT code, a second code with its own datasets, differed on the energies between states and tops by a mean 0.02 eV (1% of their mean size) and at most 0.14 eV, in 122 cases, and in r²SCAN+rVV10 by a mean 0.02 eV (1% of their mean size) and at most 0.15 eV, in 122 cases. It didn't repeat the formation energies.", "On lattice sites, a larger slab moved those differences in rev-vdW-DF2 by a mean 0.11 eV (13% of their mean size) and at most 0.53 eV, in 18 cases, and the formation energies by a mean 0.09 eV (5% of their mean size) and at most 0.59 eV, in 20 cases.", "Between the atoms, a larger slab moved those differences in rev-vdW-DF2 by a mean 0.08 eV (4% of their mean size) and at most 0.37 eV, in 9 cases, and the formation energies by a mean 0.05 eV (4% of their mean size) and at most 0.20 eV, in 9 cases.", "With three times the starts, on the same potential, 1 of 119 states and 1 of 15 tops were new or over 0.05 eV lower."], "sites": [{"site_under_the_outermost_atoms_Å": 0.0, "the_guest_lies": "in the site", "formation_energy_eV": {"rev-vdW-DF2": -0.28, "RPBE": -0.27, "BEEF-vdW": -0.26, "r²SCAN+rVV10": -0.25, "range": "0.03 eV, 11% of their mean size", "signs": "agree"}, "energy_over_that_at_4.2_Å_eV": {"rev-vdW-DF2": -0.72, "RPBE": -0.74, "BEEF-vdW": -0.78, "r²SCAN+rVV10": -0.73, "range": "0.06 eV, 8% of their mean size", "signs": "agree"}, "in_rev-vdW-DF2": {"move_off_the_site_Å": 0.18, "height_over_the_clean_face's_outermost_atoms_Å": 0.18, "nearest_neighbours_Å": {"Ru": [2.73, 2.73, 2.73, 2.76, 2.76, 2.76, 2.76, 2.76, 2.76]}, "bader_charge_e": -0.29, "largest_move_of_a_film_atom_Å": 0.05, "it_and_its_neighbours_Å": "Pd 0.00 0.00 0.18; Ru 1.35 0.78 -2.07; Ru 0.00 -1.55 -2.07; Ru -1.35 0.78 -2.07; Ru 1.37 -2.39 0.00; Ru -1.38 2.38 0.00; Ru 1.38 2.38 0.00; Ru 2.75 0.01 0.00; Ru -2.76 0.00 0.00; Ru -1.37 -2.39 0.00"}}, {"site_under_the_outermost_atoms_Å": 2.1, "the_guest_lies": "in the site", "formation_energy_eV": {"rev-vdW-DF2": 0.75, "RPBE": 0.79, "BEEF-vdW": 0.81, "r²SCAN+rVV10": 0.83, "range": "0.08 eV, 10% of their mean size", "signs": "agree"}, "energy_over_that_at_4.2_Å_eV": {"rev-vdW-DF2": 0.31, "RPBE": 0.32, "BEEF-vdW": 0.3, "r²SCAN+rVV10": 0.35, "range": "0.05 eV, 16% of their mean size", "signs": "agree"}, "in_rev-vdW-DF2": {"move_off_the_site_Å": 0.02, "height_over_the_clean_face's_outermost_atoms_Å": -2.07, "nearest_neighbours_Å": {"Ru": [2.64, 2.64, 2.64, 2.67, 2.67, 2.67, 2.73, 2.73, 2.73, 2.73, 2.73, 2.73]}, "bader_charge_e": -0.23, "largest_move_of_a_film_atom_Å": 0.05, "it_and_its_neighbours_Å": "Pd 0.00 0.00 -2.07; Ru 1.39 -0.80 0.03; Ru 0.00 1.60 0.03; Ru -1.39 -0.80 0.03; Ru -1.37 -0.79 -4.22; Ru 0.00 1.58 -4.22; Ru 1.37 -0.79 -4.22; Ru -1.36 2.37 -2.05; Ru 1.37 -2.37 -2.05; Ru 2.73 -0.01 -2.05; Ru -1.37 -2.37 -2.05; Ru 1.36 2.37 -2.05; Ru -2.73 -0.01 -2.05"}}, {"site_under_the_outermost_atoms_Å": 4.2, "the_guest_lies": "in the site", "formation_energy_eV": {"rev-vdW-DF2": 0.44, "RPBE": 0.47, "BEEF-vdW": 0.51, "r²SCAN+rVV10": 0.47, "range": "0.07 eV, 15% of their mean size", "signs": "agree"}, "in_rev-vdW-DF2": {"move_off_the_site_Å": 0.01, "height_over_the_clean_face's_outermost_atoms_Å": -4.2, "nearest_neighbours_Å": {"Ru": [2.68, 2.68, 2.68, 2.68, 2.68, 2.68, 2.74, 2.74, 2.74, 2.74, 2.74, 2.74]}, "bader_charge_e": -0.28, "largest_move_of_a_film_atom_Å": 0.03, "it_and_its_neighbours_Å": "Pd 0.00 0.00 -4.20; Ru 1.36 0.79 -6.38; Ru 0.00 -1.57 -6.38; Ru 0.00 -1.57 -2.03; Ru -1.36 0.79 -6.38; Ru -1.36 0.79 -2.03; Ru 1.36 0.79 -2.03; Ru 2.74 0.00 -4.19; Ru 1.37 -2.38 -4.19; Ru -1.37 2.37 -4.19; Ru -2.74 0.00 -4.19; Ru -1.37 -2.38 -4.19; Ru 1.37 2.37 -4.19"}}], "run_times": ["rev-vdW-DF2 single points on a crystal at several volumes in VASP, 2 runs (1 to 2 atoms): 370 to 374 s each on 16 vCPUs (AMD EPYC).", "RPBE single points on a crystal at several volumes in VASP, 2 runs (1 to 2 atoms): 25 to 45 s each on 16 vCPUs (AMD EPYC).", "BEEF-vdW single points on a crystal at several volumes in VASP, 2 runs (1 to 2 atoms): 225 to 384 s each on 16 vCPUs (AMD EPYC, Intel Xeon).", "r²SCAN+rVV10 single points on a crystal at several volumes in VASP, 2 runs (1 to 2 atoms): 84 to 132 s each on 16 vCPUs (AMD EPYC).", "a search with the learned potential PET-MAD, 4 runs (54 atoms): 44 to 63 s each on 16 vCPUs (AMD EPYC).", "rev-vdW-DF2 relaxation of a slab in VASP, with the learned potential PET-MAD choosing the steps, 5 runs (54 atoms): 950 to 1,107 s each on 16 vCPUs (AMD EPYC, Intel Xeon).", "rev-vdW-DF2 single point on a slab in VASP, with Bader's charges by critic2, 4 runs (54 atoms): 633 to 928 s each on 16 vCPUs (AMD EPYC, Intel Xeon).", "RPBE, BEEF-vdW and r²SCAN+rVV10 single points on a slab in VASP, 4 runs (54 atoms): 2,296 to 5,604 s each on 16 vCPUs (AMD EPYC, Intel Xeon).", "rev-vdW-DF2 test for spin in VASP, 4 runs (54 atoms): 1,386 to 2,623 s each on 16 vCPUs (AMD EPYC, Intel Xeon)."]}